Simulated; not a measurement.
{"formula": "Ca3SiO", "space_group": "Imma", "property": "phonon-limited carrier mobility", "of": {"carriers": "electrons"}, "method": {"name": "An attempt at the Boltzmann equation with all phonons and electron–phonon matrix elements in PBEsol at the structure given", "program": "ABINIT 10.8.3"}, "notes": ["The remaining notes are on the crystal's structure and ground state.", "A measured crystal that otherwise matches it is reported with a distortion to a lower symmetry, which the calculated one lacks."], "caution": "Some of these results are doubtful; see the notes after them.", "structure": {"cell": {"a": 6.637, "b": 9.388, "c": 6.66}, "sites": [["Ca", "4e", 0, 0.25, 0.0368], ["Ca", "8g", 0.25, 0.5185, 0.25], ["Si", "4e", 0, 0.25, 0.5011], ["O", "4a", 0, 0, 0]], "relaxed_in": "r²SCAN", "starting_structure": "a calculated one from the Materials Project"}, "values": {"drift_mobility_300K_cm2_per_V_s": null}, "ground_state": {"method": "r²SCAN", "program": "our DFT code", "energy_above_hull_meV_per_atom": 0, "magnetic_order": "none"}, "notes_on_the_results": {"notes": ["No value is given, since we calculate the scattering in PBEsol, in which this crystal's valence and conduction bands overlap or lie under 0.1 eV apart, or else meet once spin–orbit coupling is added.", "The remaining notes are on the crystal's structure and ground state.", "In r²SCAN, a gap as narrow as this crystal's is often half the real one, or less."], "on_the_method": {"known_error": "It leaves out defects, dopants, polarons and two-phonon scattering, and our tests, in which ten mobilities came out 0.7 to 3.2 times those measured, had no run that failed a check, as this one did."}}, "run_times": {"this_property": ["ABINIT, PBEsol search for band valleys with its ground state (10 atoms): 13 min on 32 vCPUs (AMD EPYC)."]}}